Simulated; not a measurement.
{"formula": "MgTi2O4", "space_group": "I4_1/a", "property": "vacancy", "of": {"defect": "O vacancy", "charge": 0}, "method": {"name": "r²SCAN+U (U = 1.4 eV on Ti) supercell, relaxed in a fixed cell", "program": "dft"}, "notes": ["It is in an antiferromagnetic supercell of 112 atoms that repeats every 12.1 Å.", "With a U, the energy of elemental O has a shift that is fitted to measured formation enthalpies.", "In the compound the chemical potential of O is at most its element's, and wherever it is lower, the vacancy costs less by as much.", "Only the neutral defect was calculated, though in a crystal with a gap a charged one may cost less.", "The remaining notes are on the crystal's structure and ground state.", "r²SCAN+U can choose the wrong magnetic order, or give one to a crystal that really has none.", "A U can give moments to a compound with one d electron that really has none, as it does the metal SrVO₃, and VO₂, whose ions really pair.", "With a U, an order of the d orbitals can distort a crystal far more than it really does."], "caution": "Some of these results are doubtful; see the notes after them.", "structure": {"origin_choice": 2, "cell": {"a": 6.039, "c": 8.625}, "sites": [["Mg", "4a", 0, 0.25, 0.125], ["Ti", "8d", 0, 0, 0.5], ["O", "16f", 0.0117, 0.0211, 0.7442]], "relaxed_in": "r²SCAN+U (U = 1.4 eV on Ti)", "starting_structure": "a calculated one from the Materials Project"}, "values": {"formation_energy_with_its_atom_put_in_its_element_eV": 6.49, "element_as": "O₂'s fitted energy", "change_of_net_moment_muB": 0.0}, "ground_state": {"method": "r²SCAN+U", "program": "dft", "energy_above_hull_meV_per_atom": 0, "magnetic_order": "antiferromagnetic"}, "notes_on_the_results": {"notes": ["A magnetic order or a slight distortion makes its O atoms unlike, and this is the cheapest that was calculated.", "Relaxing moves the nearest atoms: 1 Mg by 0.09 Å inwards; 3 Ti by 0.06 Å inwards on average.", "The crystal's gap in r²SCAN+U is 0.96 eV, and the vacancy leaves no level deep in it, and no free electrons or holes. Its filled levels lie in the valence band or near it, so any electrons that it frees lie that low, which doesn't rule out a deep donor.", "Taken as a simple anion's, the vacancy frees two electrons. A U can hold them on single atoms, so relaxations were started with them on chosen atoms, and with none chosen. In the lowest, no single atom with a U takes up much of them. Every start ended in that state. Other placements may be lower.", "A learned potential (PET-OMat) finds the crystal itself ready to distort, which may be its own error, so DFT started from the undistorted crystal. Other minima weren't looked for, and one may be lower. Also relaxed: another O, at the same energy (its largest move is O's 0.11 Å); a third O, at the same energy (its largest move is O's 0.10 Å); a fourth O, at the same energy (its largest move is O's 0.11 Å); a further O, 0.01 eV higher; a further O, 0.01 eV higher; a further O, 0.01 eV higher; a further O, 0.01 eV higher.", "The remaining notes are on the crystal's structure and ground state.", "The crystal's relaxation began in space group Fd-3m with 14 atoms in the primitive cell, and didn't keep that symmetry."]}, "run_times": {"this_property": ["The learned potential PET-OMat, relaxations of a supercell with a vacancy (111 atoms, 8 defect positions): 83 s on 16 vCPUs (AMD EPYC).", "r²SCAN+U relaxation in a fixed cell, 25 runs (12 k-points, spin-polarised): from 3.4 min (112 atoms, 5 steps) to 30 min (111 atoms, 17 steps) on 16 vCPUs (AMD EPYC), summing to 5.3 h.", "r²SCAN+U single point, 18 runs (spin-polarised): from 16 s (28 atoms, 48 k-points) to 5.1 min (111 atoms, 3×3×3 k-mesh) on 16 vCPUs (AMD EPYC), summing to 72 min.", "Together these used 105 vCPU-hours.", "Its runs, timed or not, include those on the perfect crystal, but not any shared ones behind its element's energy."]}}